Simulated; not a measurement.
{"formula": "HoIn3", "space_group": "Pm-3m", "property": "surface energy and work function", "of": {"face": "(1 0 0)", "terminations": ["HoIn, with 2 In at 2.29 Å beneath it as cut", "2 In, with HoIn at 2.29 Å beneath it as cut"]}, "method": {"name": "r²SCAN on a slab", "program": "our DFT code", "known_error": "In our r²SCAN tests, work functions were 0.2 eV too low on average and up to 0.7 (37 faces of 16 crystals), and five elements' mean surface energies within 21% of measurement; compounds' are untested."}, "notes": ["The surface stress is rough: in our test on one face of a metal, it went from 0.8 to 1.9 N/m with the mesh and the thickness.", "The cut breaks 19.0 Ho–In (3.24 Å) and 19.0 In–In (3.24 Å) bonds per nm², for the two new faces together.", "The slab's two sides differ, so its energy and stress are their means, and any pair of numbers is in the order of the terminations.", "The slab is bare and stoichiometric. A learned potential (PET-OMat) chose its cut and starting positions, from which r²SCAN relaxed it, with its middle held. A reconstruction may have been missed, and no other thickness was tried.", "The remaining notes are on the crystal's structure and ground state.", "Ho is calculated as trivalent, with its 4f electrons held in the core, so their moment and levels are left out. Its PAW file is pslibrary's, regenerated with an added f projector that was set by agreement with VASP."], "caution": "The crystal's structure or ground state is in some doubt; see the notes after the results.", "values": {"mean_surface_energy_J_per_m2": 0.88, "work_function_eV": [3.48, 4.22], "mean_tensile_surface_stress_averaged_over_directions_N_per_m": 1.8, "outer_atoms_move_out_from_slab_middle_A": [{"Ho": -0.09, "In": 0.06}, {"In": 0.09}]}, "structure": {"cell": {"a": 4.589}, "sites": [["Ho", "1a", 0, 0, 0], ["In", "3c", 0, 0.5, 0.5]], "relaxed_in": "r²SCAN", "starting_structure": "a measured one from the Crystallography Open Database", "slab": {"atoms": 12, "thickness_A": 13.8, "surface_cell": {"a": 4.59, "b": 4.59, "gamma": 90.0}}}, "ground_state": {"method": "r²SCAN", "program": "our DFT code", "energy_above_hull_meV_per_atom": 0, "magnetic_order_without_4f_moments": "none"}, "notes_on_the_results": {"notes": ["The remaining notes are on the crystal's structure and ground state.", "Learned potentials relaxed some other structures of this formula and put them higher, and DFT didn't calculate them, so one may still be lower."]}, "run_times": {"this_property": ["The learned potential PET-OMat, first guess at the structure, which DFT may not use (4 atoms): 10 s on 4 vCPUs (AMD EPYC).", "The learned potential PET-OMat, screening and relaxations of candidate slabs, 3 runs (at most 112 atoms): from 32 s (1 face) to 58 s (9 faces) on 16 vCPUs, summing to 2.1 min.", "Our DFT code, r²SCAN relaxation in a fixed cell (24 atoms, 36 k-points, cell with vacuum, 5 steps): 41 s on 4 vCPUs (AMD EPYC 9R45).", "Our DFT code, r²SCAN single point (24 atoms, 81 k-points, cell with vacuum): 25 s on 16 vCPUs (AMD EPYC).", "Our DFT code, r²SCAN single point, 2 runs: 30 s (4 atoms, 2,025 k-points) and 88 s (8 atoms, 1,080 k-points) on 4 vCPUs (Intel Xeon).", "Our DFT code, r²SCAN relaxation in a fixed cell, 3 runs (cell with vacuum): from 14 s (12 atoms, 64 k-points, 4 steps) to 94 s (20 atoms, 48 k-points, 5 steps) on 16 vCPUs (Intel Xeon), summing to 3.0 min.", "Our DFT code, r²SCAN single point, 3 runs: from 13 s (4 atoms, 2,160 k-points) to 35 s (12 atoms, 144 k-points, cell with vacuum) on 4 vCPUs (Intel Xeon), summing to 78 s.", "Our DFT code, r²SCAN single point, 2 runs (cell with vacuum): 70 s (40 atoms, 54 k-points) and 79 s (20 atoms, 108 k-points) on 16 vCPUs (Intel Xeon).", "Together these used 2.4 vCPU-hours.", "These runs were for 4 cuts of its faces together."]}}